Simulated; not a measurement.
{"formula": "Sc2GaAl3", "space_group": "Pmm2", "property": "relaxed structure and formation energy", "method": {"name": "r²SCAN", "program": "dft", "known_error": "On alloys and other crystals with few anions or none in our tests, it missed measured formation enthalpies by 0.05 eV per atom and volumes by 1.5% on average. Its competing phases and elements may have used any of our builds. Put on one zero, their energies agreed within 0.13 meV per atom in nine of ten, but about one magnetic run in fifty ended in another state."}, "notes": ["A learned potential took the relaxation's first steps, and DFT finished it. No distortion of lower symmetry was looked for, except any that an order of spins or orbitals brings, so the crystal may be unstable against one.", "The hull is built from a list of measured and predicted phases of these elements, in the same method. Most of those were relaxed by a learned potential and then loosely by DFT, which in a few left the potential's cell as it was.", "In our tests the cohesive energies of 22 transition metals missed by 0.4 eV per atom on average, and a compound carries its elements' errors in proportion.", "The states at the Fermi level are averaged over about 0.1 eV.", "A label such as Sc1 counts that element's sites, in the structure's order.", "The formation energy is relative to hcp Sc (ferromagnetic in r²SCAN, unlike the real metal; the moments lower that metal by about 40 meV per Sc atom), α-Ga and fcc Al.", "Our list of phases has no other structure of this formula, so none was compared."], "structure": {"cell": {"a": 3.195, "b": 4.406, "c": 7.653}, "sites": [["Sc", "1a", 0, 0, 0], ["Sc", "1b", 0, 0.5, 0.4982], ["Ga", "1c", 0.5, 0, 0.3329], ["Al", "1c", 0.5, 0, 0.6636], ["Al", "1d", 0.5, 0.5, 0.1676], ["Al", "1d", 0.5, 0.5, 0.8321]], "relaxed_in": "r²SCAN", "before_relaxation": {"source": "a calculated one from the Alexandria database", "space_group": "Pmm2", "cell": {"a": 3.216, "b": 4.445, "c": 7.639}, "sites": [["Sc", "1a", 0, 0, 0], ["Sc", "1b", 0, 0.5, 0.4978], ["Ga", "1c", 0.5, 0, 0.3323], ["Al", "1c", 0.5, 0, 0.6644], ["Al", "1d", 0.5, 0.5, 0.1672], ["Al", "1d", 0.5, 0.5, 0.831]]}}, "values": {"formation_energy_eV_per_atom": -0.535, "energy_above_hull_meV_per_atom": 34, "cohesive_energy_eV_per_atom": 4.15, "band_gap_eV": 0.0, "states_at_fermi_level_per_eV_per_atom": 0.36, "unenhanced_sommerfeld_coefficient_mJ_per_K2_per_mol_of_atoms": 0.84, "density_g_per_cm3": 3.71, "volume_Å3_per_atom": 17.96, "magnetic_order": "none", "dimensions_of_bonding": 3, "is_polar": true, "nearest_neighbours_Å": {"Ga–Al": 2.53, "Al–Al": 2.55, "Sc–Al": 2.99, "Sc–Ga": 3.0}, "neighbours": {"Sc1": "2 Ga at 3.01 Å, 10 Al (8 at 3.01 and 2 at 3.03 Å) and 2 Sc at 3.20 Å", "Sc2": "8 Al (2 at 2.99, 4 at 3.00 and 2 at 3.01 Å), 4 Ga at 3.00 Å and 2 Sc at 3.20 Å", "Ga": "3 Al (1 at 2.53 and 2 at 2.54 Å), 6 Sc (4 at 3.00 and 2 at 3.01 Å) and 2 Ga at 3.20 Å", "Al1": "1 Ga at 2.53 Å, 4 Al (2 at 2.55 and 2 at 3.20 Å) and 6 Sc (4 at 3.00 and 2 at 3.03 Å)", "Al2": "2 Ga at 2.54 Å, 3 Al (1 at 2.57 and 2 at 3.20 Å) and 6 Sc (2 at 2.99 and 4 at 3.01 Å)", "Al3": "5 Al (2 at 2.55, 1 at 2.57 and 2 at 3.20 Å) and 6 Sc at 3.01 Å"}, "lowest_mixture_of_other_formulas": [{"formula": "Sc2Ga2Al", "space_group": "P4/mbm", "share_of_atoms": 0.417, "formation_energy_eV_per_atom": -0.663, "structure_is_from": "Alexandria"}, {"formula": "ScAl3", "space_group": "Pm-3m", "share_of_atoms": 0.333, "formation_energy_eV_per_atom": -0.481, "structure_is_from": "the Materials Project"}, {"formula": "ScAl2", "space_group": "Fd-3m", "share_of_atoms": 0.25, "formation_energy_eV_per_atom": -0.53, "structure_is_from": "the Materials Project"}], "energy_above_that_mixture_meV_per_atom": 34}, "notes_on_the_results": {"notes": ["The relaxed crystal is itself among the listed phases, one from Alexandria.", "No lower state came from starting with parallel spins."]}, "run_times": {"relaxation_and_ground_state": ["The learned potential PET-MAD, first guess at the structure, which DFT may not use (6 atoms): 20 s on 4 vCPUs (AMD EPYC).", "r²SCAN single point, 5 runs (6 atoms): from 7 s (288 k-points, light settings) to 14 s (840 k-points) on 4 vCPUs (AMD EPYC), summing to 53 s.", "r²SCAN relaxation (6 atoms, 336 k-points, 5 steps): 16 s on 4 vCPUs (AMD EPYC).", "r²SCAN relaxation (6 atoms, 840 k-points, 4 steps): 10 s on 16 vCPUs (AMD EPYC).", "r²SCAN single point with band energies (6 atoms, 420 k-points, bands at 338 k-points): 7 s on 16 vCPUs (AMD EPYC).", "Together these used 10 vCPU-minutes."]}}